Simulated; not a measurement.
{"formula": "Sr3AgBi3", "space_group": "C2/m", "property": "orbital make-up of the electronic states", "method": {"name": "r²SCAN+rVV10, with Löwdin's projections of the states", "program": "our DFT code", "known_error": "In our tests on 61 crystals, our DFT code and VASP agreed within 0.05 eV on a centre and 1 point on a share nine times in ten, but another choice of orbitals often changes a share by 10 to 60% of itself, and typically moves a centre by 0.1 eV, or by 0.3 for an early metal's d and 0.7 for a metal's p."}, "notes": ["Our DFT code projects the states on free atoms' orbitals, made orthogonal by Löwdin's method, and our own script averages over energy, so counts and shares are approximate.", "A shell's centre is the mean energy of the middle 80% of its filled states, over all its element's atoms, and its marks are the means around their 10% and 90% points. Its count includes its share of the bonds, so a formally empty shell has one too.", "Energies are from the Fermi level, and states are counted down to −12 eV, or −17 for Bi 6s and Bi 6p. A shell may have gaps between its marks, so its centre is a mean and needn't be a level. Weight in a distant band can pull a mark far out, and the centre too.", "Densities of states are of both spins, and are converged to about 5%, except beside narrow peaks and in dips. Those at the Fermi level are averaged over about 0.1 eV, so beside a steep edge they take in its tail.", "The rest of the states lies in shells that aren't named, such as most elements' outer s, or in no orbital, as between the atoms. Most metals' empty p shells aren't projected on, so their neighbours' counts and shares take in part of that weight.", "The empty d shell of Sr is projected on for the shares, and not for the counts.", "The d shell of Sr is wide enough to take in part of the neighbours' states, so its weight at the Fermi level can be too high.", "These states are calculated without spin–orbit coupling, which would split Bi 6p."], "values": {"filled_shells": {"Ag 4d": {"electrons_per_atom": 9.9, "centre_eV": -4.89, "lower_mark_eV": -5.1, "upper_mark_eV": -4.2}, "Bi 6s": {"electrons_per_atom": 1.8, "centre_eV": -10.77, "lower_mark_eV": -11.5, "upper_mark_eV": -8.6}, "Bi 6p": {"electrons_per_atom": 4.4, "centre_eV": -2.12, "lower_mark_eV": -4.0, "upper_mark_eV": -0.7}}, "states_at_the_fermi_level_per_eV_per_atom": 0.11, "mean_states_per_eV_per_atom_in_ranges_from_the_fermi_level": {"−1.5 to 0 eV": 0.49, "−0.3 to 0 eV": 0.14, "0 to 0.3 eV": 0.21, "0 to 1.5 eV": 0.36}, "shares_at_the_fermi_level_percent": {"Bi 6p": 60, "Sr 4d": 28, "Bi 6s": 3, "Ag 4d": 3, "the rest": 7}, "states_at_the_fermi_level_per_eV_per_atom_of_its_element": {"Sr 4d": 0.071, "Ag 4d": 0.022, "Bi 6s": 0.007, "Bi 6p": 0.15}}, "structure": {"cell": {"a": 12.525, "b": 4.802, "c": 15.942, "beta": 103.76}, "sites": [["Sr", "4i", 0.0469, 0, 0.3959], ["Sr", "4i", 0.0776, 0, 0.9162], ["Sr", "4i", 0.2448, 0, 0.2274], ["Ag", "4i", 0.2724, 0, 0.6107], ["Bi", "4i", 0.3489, 0, 0.9193], ["Bi", "4i", 0.3523, 0, 0.4381], ["Bi", "4i", 0.4694, 0, 0.7626]], "relaxed_in": "r²SCAN+rVV10", "starting_structure": "a calculated one from the Alexandria database"}, "ground_state": {"method": "r²SCAN+rVV10", "program": "our DFT code", "energy_above_hull_meV_per_atom": 70, "magnetic_order": "none"}, "notes_on_the_results": {"notes": ["Within 1.5 eV of the Fermi level the density of states, per eV and atom and averaged over about 0.1 eV, is highest (0.82) at −0.95 eV. Within 1.5 eV of the Fermi level it is lowest (0.097) at −0.05 eV.", "The remaining notes are on the crystal's structure and ground state.", "Spin–orbit coupling takes the ground state's density of states at the Fermi level from 0.11 to 0.21 per eV per atom."]}, "run_times": {"this_property": ["Our DFT code, r²SCAN+rVV10 single point with density of states, 2 runs (14 atoms, 8×8×8 k-mesh, 15×15×15 k-mesh for the density of states): 7.2 to 8.1 min each on 16 vCPUs (Intel Xeon).", "Of these, the runs added for the analysis of the shells (methods run: r²SCAN+rVV10) used 2.2 vCPU-hours.", "Of these, the runs added for the analysis of the Fermi level (methods run: r²SCAN+rVV10) used 1.9 vCPU-hours.", "A calculation may also rest on runs that weren't added for it."]}}